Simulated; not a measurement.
{"formula": "Sc6AuZn3", "space_group": "P2_1/m", "property": "Bader charges", "method": {"name": "r²SCAN, with Bader's analysis of the density", "program": "our DFT code", "known_error": "In our tests on over 100 crystals, our DFT code's and VASP's mean charges of an element differed by 0.01 e in the median, and by about 0.3 e at most, in perchlorates, where our DFT code's match a calculation with all the electrons."}, "notes": ["Sites are numbered by element in the order of the structure's list, and are given only where an element's atoms differ by 0.05 e or more.", "A Bader charge is not an oxidation state: in a salt it's usually smaller, and in an alloy it also counts how the atoms share the space.", "Our own script averages the atoms' charges, and gives any maximum of the density on a bond between two like atoms of a non-metal or metalloid to those atoms.", "Electrons between the atoms, as in an electride, count as an atom's unless the density has a maximum there.", "The values leave out spin–orbit coupling."], "values": {"mean_charges_e": {"Sc": 1.38, "Au": -2.82, "Zn": -1.82}, "charges_of_unlike_sites_e": {"Sc1": 1.39, "Sc2": 1.45, "Sc3": 1.28, "Sc4": 1.25, "Sc5": 1.51, "Sc6": 1.39, "Zn1": -1.57, "Zn2": -2.28, "Zn3": -1.61}, "mean_basin_volumes_Å3": {"Sc": 13.2, "Au": 35.8, "Zn": 28.6}}, "structure": {"cell": {"a": 8.606, "b": 4.643, "c": 10.611, "beta": 108.76}, "sites": [["Sc", "2e", 0.0176, 0.25, 0.3983], ["Sc", "2e", 0.2384, 0.25, 0.01], ["Sc", "2e", 0.368, 0.25, 0.6175], ["Sc", "2e", 0.3773, 0.25, 0.3388], ["Sc", "2e", 0.6316, 0.25, 0.1558], ["Sc", "2e", 0.8574, 0.25, 0.8141], ["Au", "2e", 0.5743, 0.25, 0.8692], ["Zn", "2e", 0.1322, 0.25, 0.7334], ["Zn", "2e", 0.7321, 0.25, 0.5289], ["Zn", "2e", 0.9585, 0.25, 0.1199]], "relaxed_in": "r²SCAN", "starting_structure": "a calculated one from the Alexandria database"}, "ground_state": {"method": "r²SCAN", "program": "our DFT code", "energy_above_hull_meV_per_atom": 71, "magnetic_order": "none"}, "run_times": {"this_property": ["Our DFT code, r²SCAN single point with Bader charges (20 atoms, 240 k-points): 54 s on 16 vCPUs (Intel Xeon)."]}}